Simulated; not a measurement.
{"formula": "K2FeF5", "space_group": "Pnma", "property": "phonon spectrum", "method": {"name": "harmonic phonons by finite displacements in r²SCAN+U", "program": "The DFT code for the forces and phonopy 4.13 for the interpolation, with our own scripts for the force constants and sums", "known_error": "In our tests of r²SCAN on magnetic insulators, mostly with a U, the highest optical frequency at Γ, without any longitudinal shift, was typically 1% from the measured one and at worst 35% (17 crystals), and the entropy, which lacks the spins' part, up to 22% too low (4)."}, "notes": ["The force constants are from frozen waves at 8 distinct wavevectors, on a superlattice that is at least 11 Å across.", "The LO–TO splitting is from Born charges and ε∞ found by perturbation theory with PBEsol+U, on the crystal as relaxed in PBEsol+U, with a U of 3.5 eV on Fe, so the longitudinal modes and the highest frequency are less sure than the rest.", "The optical frequencies at Γ are without the shift of the longitudinal modes.", "The sums over the modes are given whether or not the crystal survives to each temperature, and leave out anharmonicity, thermal expansion and the spins' part.", "An instability between the calculated wavevectors could be missed, as could a weak one to a uniform strain.", "The Debye temperature is that of a Debye spectrum with the same mean frequency, and can lie far from the usual one, which rests on the sound waves.", "The dispersion's lines are in the reciprocal axes of the conventional cell, and run from Γ up to the wave that doubles the primitive cell. A point with * is interpolated, which is least sure for the lowest branches, and can make a real mode imaginary. At ζ = 0 the longitudinal modes have their shift for that direction. Only the lowest and the highest modes are listed, and … stands for the rest.", "Wavevectors q are in the reciprocal axes of the conventional cell.", "The remaining notes are on the crystal's structure and ground state.", "In our tests on five chlorides and bromides, the gap in r²SCAN with a U was up to 1.5 eV too narrow. We have tested no fluoride, whose gap may be several eV too narrow.", "r²SCAN+U can choose the wrong magnetic order, or give one to a crystal that really has none."], "structure": {"cell": {"a": 7.326, "b": 5.662, "c": 11.519}, "sites": [["K", "4c", 0.0171, 0.25, 0.223], ["K", "4c", 0.3417, 0.25, 0.9152], ["Fe", "4c", 0.3279, 0.25, 0.5632], ["F", "4a", 0, 0, 0], ["F", "4c", 0.2197, 0.25, 0.4098], ["F", "4c", 0.4761, 0.25, 0.6981], ["F", "8d", 0.1743, 0.0031, 0.6151]], "relaxed_in": "r²SCAN+U (U = 2.5 eV on Fe)", "starting_structure": "a measured one from the Crystallography Open Database"}, "values": {"has_imaginary_modes": false, "highest_frequency_cm-1": 578, "optical_frequencies_at_gamma_cm-1": [37, 46, 51, 61, 61, 63, 68, 75, 83, 88, 91, 93, 95, 99, 100, 100, 102, 103, 105, 107, 107, 110, 117, 120, 124, 127, 129, 130, 130, 132, 132, 132, 143, 145, 147, 150, 155, 157, 157, 157, 159, 160, 168, 176, 177, 178, 178, 183, 186, 204, 205, 215, 218, 219, 224, 226, 229, 241, 243, 255, 260, 260, 262, 267, 268, 269, 273, 279, 279, 291, 296, 297, 300, 384, 384, 384, 387, 428, 439, 482, 482, 484, 487, 488, 494, 510, 518, 531, 545, 553, 554, 559, 569], "highest_longitudinal_frequency_at_gamma_cm-1": 578, "frequencies_at_zone_boundary_cm-1": {"q = (0, 0, 1/2)": [35, 35, 37, 37, 52, 52, 52, 52, 66, 66, 79, 79, 83, 83, 89, 89, 98, 98, 102, 102, 104, 104, 108, 108, 114, 114, 123, 123, 124, 124, 130, 130, 134, 134, 138, 138, 151, 151, 155, 155, 156, 156, 160, 160, 173, 173, 176, 176, 182, 182, 185, 185, 207, 207, 214, 214, 221, 221, 228, 228, 243, 243, 260, 260, 265, 265, 268, 268, 275, 275, 282, 282, 292, 292, 302, 302, 384, 384, 385, 385, 433, 433, 482, 482, 488, 488, 500, 500, 521, 521, 546, 546, 556, 556, 575, 575], "q = (1/2, 0, 1/2)": [41, 41, 54, 54, 60, 60, 62, 62, 65, 65, 80, 80, 87, 87, 88, 88, 96, 96, 106, 106, 106, 106, 112, 112, 113, 113, 117, 117, 118, 118, 136, 136, 139, 139, 140, 140, 146, 146, 153, 153, 157, 157, 160, 160, 166, 166, 179, 179, 180, 180, 182, 182, 205, 205, 216, 216, 221, 221, 228, 228, 253, 253, 257, 257, 262, 262, 266, 266, 269, 269, 282, 282, 300, 300, 301, 301, 384, 384, 385, 385, 453, 453, 484, 484, 485, 485, 485, 485, 513, 513, 550, 550, 564, 564, 564, 564], "q = (1/2, 0, 0)": [41, 41, 52, 52, 59, 59, 64, 64, 73, 73, 82, 82, 84, 84, 89, 89, 93, 93, 96, 96, 104, 104, 112, 112, 114, 114, 122, 122, 122, 122, 135, 135, 136, 136, 140, 140, 150, 150, 152, 152, 156, 156, 165, 165, 167, 167, 177, 177, 180, 180, 182, 182, 205, 205, 216, 216, 218, 218, 228, 228, 254, 254, 256, 256, 264, 264, 265, 265, 270, 270, 282, 282, 300, 300, 301, 301, 384, 384, 386, 386, 446, 446, 484, 484, 485, 485, 493, 493, 514, 514, 550, 550, 561, 561, 564, 564], "q = (0, 1/2, 1/2)": [49, 49, 62, 62, 70, 70, 75, 75, 78, 78, 78, 78, 88, 88, 95, 95, 102, 102, 109, 109, 109, 109, 114, 114, 118, 118, 130, 130, 130, 130, 132, 132, 133, 133, 136, 136, 142, 142, 148, 148, 150, 150, 172, 172, 173, 173, 177, 177, 187, 187, 189, 189, 212, 212, 213, 213, 214, 214, 224, 224, 244, 244, 251, 251, 258, 258, 267, 267, 287, 287, 287, 287, 298, 298, 301, 301, 384, 384, 385, 385, 455, 455, 460, 460, 506, 506, 510, 510, 520, 520, 524, 524, 554, 554, 565, 565], "q = (0, 1/2, 0)": [54, 54, 64, 64, 69, 69, 72, 72, 75, 75, 84, 84, 88, 88, 96, 96, 100, 100, 106, 106, 112, 112, 112, 112, 115, 115, 124, 124, 131, 131, 134, 134, 134, 134, 137, 137, 140, 140, 148, 148, 161, 161, 162, 162, 178, 178, 181, 181, 184, 184, 189, 189, 212, 212, 214, 214, 215, 215, 222, 222, 244, 244, 249, 249, 262, 262, 266, 266, 283, 283, 289, 289, 294, 294, 305, 305, 385, 385, 385, 385, 456, 456, 458, 458, 507, 507, 515, 515, 517, 517, 523, 523, 554, 554, 564, 564], "q = (1/2, 1/2, 1/2)": [62, 62, 62, 62, 75, 75, 75, 75, 89, 89, 89, 89, 91, 91, 91, 91, 103, 103, 103, 103, 110, 110, 110, 110, 118, 118, 118, 118, 130, 130, 130, 130, 136, 136, 136, 136, 146, 146, 146, 146, 161, 161, 161, 161, 178, 178, 178, 178, 186, 186, 186, 186, 215, 215, 215, 215, 222, 222, 222, 222, 246, 246, 246, 246, 254, 254, 254, 254, 287, 287, 287, 287, 300, 300, 300, 300, 389, 389, 389, 389, 457, 457, 457, 457, 502, 502, 502, 502, 528, 528, 528, 528, 554, 554, 554, 554], "q = (1/2, 1/2, 0)": [63, 63, 63, 63, 77, 77, 77, 77, 88, 88, 88, 88, 91, 91, 91, 91, 103, 103, 103, 103, 109, 109, 109, 109, 121, 121, 121, 121, 129, 129, 129, 129, 135, 135, 135, 135, 145, 145, 145, 145, 163, 163, 163, 163, 180, 180, 180, 180, 186, 186, 186, 186, 215, 215, 215, 215, 222, 222, 222, 222, 246, 246, 246, 246, 253, 253, 253, 253, 286, 286, 286, 286, 300, 300, 300, 300, 388, 388, 388, 388, 457, 457, 457, 457, 503, 503, 503, 503, 529, 529, 529, 529, 554, 554, 554, 554]}, "dispersion_cm-1": {"(ζ, 0, 0)": {"ζ = 0": [0, 0, 0, 37, 46, 51, 61, 63, 64, 68, 75, 87, 88, 91, 93, 95, 99, "…", 553, 554, 559, 561, 571], "ζ = 1/4*": [28, 29, 38, 47, 52, 59, 60, 62, 63, 67, 76, 84, 90, 90, 92, "…", 552, 555, 561, 563, 569], "ζ = 1/2": [41, 41, 52, 52, 59, 59, 64, 64, 73, 73, 82, 82, 84, 84, 89, 89, 93, 93, 96, 96, 104, 104, 112, 112, 113, 113, 122, 122, 122, 122, 135, 135, "…", 493, 493, 514, 514, 550, 550, 561, 561, 564, 564]}, "(0, ζ, 0)": {"ζ = 0": [0, 0, 0, 37, 46, 51, 61, 61, 63, 68, 76, 83, 88, 91, 93, 95, 99, "…", 553, 554, 558, 559, 569], "ζ = 1/4*": [38, 40, 48, 55, 63, 64, 64, 70, 71, 73, 81, 82, 88, 91, 91, "…", 541, 553, 554, 563, 564], "ζ = 1/2": [54, 54, 64, 64, 69, 69, 72, 72, 75, 75, 84, 84, 88, 88, 96, 96, 100, 100, 106, 106, 112, 112, 112, 112, 115, 115, 124, 124, 131, 131, "…", 515, 515, 517, 517, 523, 523, 554, 554, 564, 564]}, "(0, 0, ζ)": {"ζ = 0": [0, 0, 0, 37, 46, 52, 61, 61, 63, 68, 75, 83, 88, 91, 93, 95, 99, "…", 546, 553, 559, 569, 578], "ζ = 1/4*": [19, 20, 34, 40, 45, 47, 55, 59, 62, 68, 77, 83, 85, 90, 91, "…", 546, 554, 558, 571, 577], "ζ = 1/2": [35, 35, 37, 37, 52, 52, 52, 52, 66, 66, 79, 79, 83, 83, 89, 89, 98, 98, 102, 102, 104, 104, 108, 108, 114, 114, 123, 123, 124, 124, "…", 500, 500, 521, 521, 546, 546, 556, 556, 575, 575]}}, "density_of_states": {"bin_width_cm-1": 40, "percent_of_modes": [1, 10, 17, 16, 10, 8, 10, 7, 0, 4, 0, 3, 6, 5, 2]}, "mean_frequency_cm-1": 230, "mean_frequency_by_element_cm-1": {"K": 123, "Fe": 284, "F": 261}, "debye_temperature_of_the_mean_frequency_K": 440, "widest_gap_cm-1": 78, "branch_groups": [{"branches": 76, "range_cm-1": [0, 305], "kinetic_energy_percent": {"F": 58, "K": 31, "Fe": 11}}, {"branches": 4, "range_cm-1": [383, 392], "kinetic_energy_percent": {"F": 99}}, {"branches": 16, "range_cm-1": [428, 578], "kinetic_energy_percent": {"F": 76, "Fe": 23}}], "zero_point_energy_meV_per_atom": 42.7, "vibrational_free_energy_meV_per_atom": {"50 K": 42, "100 K": 39, "200 K": 23, "298 K": -3, "600 K": -123, "1000 K": -340}, "vibrational_entropy_J_per_K_mol_atoms": {"50 K": 3.0, "100 K": 9.7, "200 K": 21.1, "298 K": 29.4, "600 K": 45.6, "1000 K": 58.1}, "isochoric_heat_capacity_J_per_K_mol_atoms": {"50 K": 6.2, "100 K": 13.1, "200 K": 19.5, "298 K": 22.0, "600 K": 24.1, "1000 K": 24.6}, "isochoric_specific_heat_at_298_K_J_per_g_K": 0.767, "mean_on_site_force_constant_N_per_m": {"K": 40, "Fe": 358, "F": 102}, "rms_displacement_along_one_axis_at_298_K_Å": {"K": 0.136, "Fe": 0.093, "F": 0.147}, "rms_displacement_along_one_axis_at_0_K_Å": {"K": 0.063, "Fe": 0.042, "F": 0.072}, "rms_displacement_by_axis_at_298_K_Å": {"K": {"a": 0.145, "b": 0.132, "c": 0.13}, "Fe": {"a": 0.098, "b": 0.088, "c": 0.092}, "F": {"a": 0.156, "b": 0.143, "c": 0.142}}}, "ground_state": {"method": "r²SCAN+U", "program": "dft", "energy_above_hull_meV_per_atom": 0, "magnetic_order": "antiferromagnetic"}, "notes_on_the_results": {"notes": ["The zone's boundary is listed only where a wave doubles the cell. The softest mode there has 42% of its kinetic energy on F, 32% on K and 26% on Fe, and moves the atoms mostly along a.", "The forces are those of its calculated antiferromagnetic order at 0 K."]}, "run_times": {"this_property": ["r²SCAN+U single point, 131 runs (spin-polarised): from 15 s (32 atoms, 32 k-points) to 76 s (64 atoms, 16 k-points) on 16 vCPUs (AMD EPYC), summing to 95 min.", "PBEsol+U single point (32 atoms, 24 k-points, spin-polarised): 42 s on 4 vCPUs (AMD EPYC).", "PBEsol+U single point (32 atoms, 80 k-points, spin-polarised): 41 s on 16 vCPUs (AMD EPYC).", "PBEsol+U relaxation (32 atoms, 24 k-points, spin-polarised, 5 steps): 19 s on 16 vCPUs (AMD EPYC).", "PBEsol+U single point with band energies, 2 runs (32 atoms, 80 k-points, spin-polarised): 64 s (bands at 59 k-points) and 73 s (bands at 60 k-points) on 16 vCPUs (AMD EPYC).", "PBEsol+U DFPT permittivity and Born charges with their ground state (32 atoms, 24 k-points, further k-points of its own for the field's response, spin-polarised): 65 s on 16 vCPUs (AMD EPYC).", "phonopy, phonon spectrum and thermal properties from given force constants (32 atoms): 11 s on 4 vCPUs (Intel Xeon).", "phonopy, phonon density of states from given force constants (32 atoms): 2 s on 4 vCPUs (Intel Xeon).", "phonopy, phonon dispersion from given force constants (32 atoms): 2 s on 4 vCPUs (Intel Xeon).", "Together these used 26 vCPU-hours."]}}